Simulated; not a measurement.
{"step": "Al(CH3)2Cl* → Al(CH3)2* + Cl*", "covered_by": "CH3*, 7 in the cell, or 7.5 a nm²", "face": "NiAl(110)", "about": "Part of a network of reactions for the thermal atomic layer deposition of NiAl on itself. The slab was cut from the crystal at rev-vdW-DF2's lattice (a = 2.881 Å), and is 6.2 Å thick, with its lowest 50% of atoms held and Al and Ni outermost. In rev-vdW-DF2 it had the lowest surface energy of 8 endings of 5 low-index faces that aren't polar, each in its smallest cell, at chemical potentials midway between those of the film's equilibria with its two neighbouring solids. In rev-vdW-DF2's tests of this slab with Cl, CO and an adatom, a finer k-mesh than the energies' moved an energy of adsorption by up to 0.02 eV (1.2%), a wider cell (where the site was the same) by 0.01 eV (1.1%), and more held layers by 0.04 eV (2.9%), where the percentages are of those energies' mean size.", "method": "Plane-wave PAW DFT in our DFT code. rev-vdW-DF2 made the structures and vibrations, from starts that learned potentials proposed, and r²SCAN+rVV10, optB88-vdW and RPBE are single points on those structures. optB88-vdW is close kin to rev-vdW-DF2, so their agreement shows little. RPBE has no dispersion, so it binds large fragments too weakly, to the slab and to each other. A star marks what is adsorbed. Energies are electronic, with no zero-point energy unless they say so. PET-MAD ran with D3 dispersion. The slab is Al32Ni32, with its lowest 32 atoms held, in a cell of 0.94 nm² by 25 Å, with a dipole correction. Its k-mesh is 2×2 shifted for structures and 3×3 for energies, which are extrapolated from a Gaussian smearing of 0.2 eV. Each energy had a search for lower electronic states. rev-vdW-DF2's also tested for a magnet, and the other methods have spin only where it found one. In a bond or a structure the slab's atoms are marked (s) and the layer's (l), and z is from the slab's highest atom under the layer alone. Atoms count as bonded within 1.22 times the sum of their covalent radii plus 0.1 Å, and hollows of different stacking aren't told apart. Wavenumbers are with the slab held still, so by the reduced mass the stretch of a bond to one of its atoms is too low, by up to about half where that atom is much the lighter. The layer is held still too, so the stretch of a heavy atom's bond to one of its light atoms can be several times too low. The layer's copies are spectators, and whatever the equation names is added to them. Every structure has that same count, which stay whole on the slab but are arranged anew, and its energy is taken against the layer alone, as its own search arranged it, which needn't be the lowest way. What is added can squeeze the spectators into the rest of a small cell, which can cost more than on a wide face at this coverage. Only a metal atom that is added, bare or in a complex, may bond to spectators, and not if one of its ligands is their like. Any other bond to one counts as another species, and so as another step. Whether such a layer would form, or last at a process's temperature, isn't tested here. Each reactant and product is at its lowest found, in a cell of its own with the whole layer. But Al(CH3)2Cl* was sought by landing the free molecule, so a lower form may lie behind a barrier. A path may pass through such a form, and the values still count from the given one.", "the_layer_alone_in_rev-vdW-DF2": {"copies_by_their_bonds": {"C to 1 Al and 2 Ni": 4, "C to 1 Al": 3}}, "search": "The learned potential PET-MAD began 18 scans and 40 guesses with the bonds half made, tried tops in 80 further arrangements of the spectators, and refined the lowest. Another search began from a low pose of Al(CH3)2Cl* that DFT had relaxed. DFT tried only the lowest few paths, and a lower one may exist. Moves between sites, of the spectators too, are taken to be faster than the step.", "known_errors": ["Against 15 barriers of small molecules on Ru, Rh, Ir and NiAl, derived from measurements (three are those of functionals that match molecular beams, one of them RPBE), the mean absolute error was 0.41 eV (46% of the mean size) in rev-vdW-DF2, 0.50 (55%) in r²SCAN+rVV10, 0.35 (39%) in optB88-vdW and 0.16 (18%) in RPBE. On average rev-vdW-DF2 put the 7 from the gas 0.56 eV (77%) too low, the 5 splittings on the surface 0.29 eV (31%) too low and the 3 recombinations 0.28 eV (22%) too high. In rev-vdW-DF2, 29 differences between them of over 0.2 eV (0.87 on average) were 58% off, and 86% had the right sign. So rev-vdW-DF2 missed our pass mark (0.2 eV and 25%, with differences under 50% off and 85% right in sign). RPBE met it. Trends between faces are barely tested. No measured case had a halogen, a precursor or a large ligand, or was on Mo or a silicide.", "In all 26 whole reactions that were checked against tabulated enthalpies (of metal halides, carbonyls and RuO₄), all four methods put the way from the gaseous precursor to the film too far uphill, by a mean 1.6 to 1.9 eV a molecule (47% to 57% of the mean size). Their spread doesn't show this error, and how it's shared among the steps is unknown.", "That check is of clean faces. Among spectators only two values were checked, water's binding among O on Ru and CO's barrier to burning among O on Rh (with 0.44 of a layer, against the measured 0.5), and the mean absolute error was 0.18 eV (20% of the mean size) in rev-vdW-DF2, 0.33 (37%) in r²SCAN+rVV10, 0.18 (21%) in optB88-vdW and 0.27 (30%) in RPBE. These are too few for a pass.", "A lower arrangement may exist. A fragment that is no step's reactant has seldom had such a start.", "Of 161 random states and tops on covered faces, a search twice as long from another seed found one lower by over 0.1 eV for 29 (18%), by 1.12 eV at most, and only a higher one for 25. It found one for 1 of the 2 that had none.", "In 14 random cases with no spin in the narrower cells, VASP's r²SCAN+rVV10 gave the saddles' heights over their two ends within 0.008 eV of this program's on average (1.0% of their mean size), and 0.04 eV at worst."], "outcome": "The top is a saddle that was converged on DFT's forces, with a negative curvature along its mode. DFT relaxations from its two sides gave the structures before and after it. Those could stop at 0.05 eV/Å, so either may be a shelf and no true minimum.", "top_above_the_reactants_eV": {"covered": {"rev-vdW-DF2": 0.79, "r²SCAN+rVV10": 0.79, "optB88-vdW": 0.9, "RPBE": 1.67, "range": "0.88 eV, 85% of their mean size (0.11 eV without RPBE)"}, "clean": {"rev-vdW-DF2": 0.21, "r²SCAN+rVV10": 0.13, "optB88-vdW": 0.27, "RPBE": 0.31}}, "top_above_the_free_molecule_eV": {"covered": {"rev-vdW-DF2": 0.24, "r²SCAN+rVV10": 0.19, "optB88-vdW": 0.18, "RPBE": 1.92, "range": "1.74 eV, 275% of their mean size (0.06 eV without RPBE)", "signs": "agree"}, "clean": {"rev-vdW-DF2": -0.95, "r²SCAN+rVV10": -1.15, "optB88-vdW": -0.95, "RPBE": 0.05}}, "top_above_the_products_eV": {"covered": {"rev-vdW-DF2": 0.79, "r²SCAN+rVV10": 0.83, "optB88-vdW": 0.85, "RPBE": 0.94, "range": "0.15 eV, 18% of their mean size (0.06 eV without RPBE)"}, "clean": {"rev-vdW-DF2": 0.03, "r²SCAN+rVV10": 0.08, "optB88-vdW": 0.0, "RPBE": 0.06}}, "reaction_energy_eV": {"covered": {"rev-vdW-DF2": 0.0, "r²SCAN+rVV10": -0.04, "optB88-vdW": 0.05, "RPBE": 0.72, "range": "0.76 eV, 375% of their mean size (0.09 eV without RPBE)", "signs": "differ"}, "clean": {"rev-vdW-DF2": 0.18, "r²SCAN+rVV10": 0.05, "optB88-vdW": 0.27, "RPBE": 0.25}}, "rise_of_the_top_from_the_clean_face_eV": {"rev-vdW-DF2": 1.19, "r²SCAN+rVV10": 1.35, "optB88-vdW": 1.13, "RPBE": 1.87, "range": "0.74 eV, 53% of their mean size (0.22 eV without RPBE)", "signs": "agree"}, "rates": {"about": "By transition-state theory, at kT/h over the highest in free energy of the top and the two sides, with no tunnelling, diffusion or count of equivalent paths. Where two fragments meet, a constant is per site, and is to be multiplied by both coverages. The adsorbate's atoms vibrate harmonically on a rigid slab, with imaginary modes and those under 50 cm⁻¹ raised to that, which understates the entropy of what is loosely bound. They leave out the layer's own vibrations and the entropy of its arrangements.", "°C": [200, 300, 400], "forward": {"rev-vdW-DF2_zero_point_change_to_the_top_eV": 0.03, "rev-vdW-DF2_prefactor_over_the_top_at_300_°C_per_s": "1.1e+10", "log10_rate_constant_per_s": {"rev-vdW-DF2": [1.3, 2.8, 3.8], "r²SCAN+rVV10": [1.3, 2.8, 3.9], "optB88-vdW": [0.2, 1.9, 3.1], "RPBE": [-8.0, -4.9, -2.7], "range": [9.3, 7.7, 6.6], "range_without_RPBE": [1.1, 0.9, 0.8]}}, "backward": {"rev-vdW-DF2_zero_point_change_to_the_top_eV": 0.03, "rev-vdW-DF2_prefactor_over_the_top_at_300_°C_per_s": "3.2e+11", "log10_rate_constant_per_s": {"rev-vdW-DF2": [2.8, 4.3, 5.3], "r²SCAN+rVV10": [2.4, 3.9, 5.0], "optB88-vdW": [2.2, 3.8, 4.9], "RPBE": [1.2, 2.9, 4.2], "range": [1.6, 1.4, 1.1], "range_without_RPBE": [0.6, 0.5, 0.4]}}, "from_the_gas": {"about": "Of an ideal gas that is trapped at every collision, and then either leaves or takes this step, on 15 sites a nm². It assumes a free way to where the path begins, which may be a ready hole in the layer, so the real chance may be orders of magnitude lower.", "collisions_per_site_and_s_at_10_Pa": [8400.0, 7600.0, 7000.0], "log10_chance_per_collision_if_the_way_in_is_free": {"rev-vdW-DF2": [-10.2, -9.5, -9.0], "r²SCAN+rVV10": [-9.7, -9.1, -8.7], "optB88-vdW": [-9.6, -9.0, -8.6], "RPBE": [-28.1, -24.3, -21.6], "range": [18.5, 15.3, 13.0], "range_without_RPBE": [0.6, 0.5, 0.4]}}}, "in_rev-vdW-DF2": {"apart": {"Al(CH3)2Cl*": "it lies clear of the slab", "Al(CH3)2*": "Al to 2 Al and 1 Ni", "Cl*": "Cl to 1 Al"}, "along_the_path": {"before": {"eV_against_the_top_on_the_structures_mesh": -0.11, "parting_Al1–Cl10_Å": 2.43, "bonded": "Al to 1 Al and 1 Ni; Cl to 1 Al"}, "top": {"eV_against_the_top_on_the_structures_mesh": 0.0, "parting_Al1–Cl10_Å": 3.03, "bonded": "Al to 1 Al and 1 Ni; Cl to 1 Al"}, "after": {"eV_against_the_top_on_the_structures_mesh": -0.04, "parting_Al1–Cl10_Å": 3.6, "bonded": "Al to 1 Ni; Cl to 1 Al and 1 Ni"}}, "at_the_top": {"bonds_to_the_slab_Å": {"Al1–Ni(s)": [2.47], "Al1–Al(s)": [3.14], "Cl10–Al(s)": [2.35]}, "own_bonds_Å": {"Al1–C2": 2.01, "Al1–C6": 2.0}, "bader_charge_e": -0.21, "bader_charges_e": {"Al1": 1.97, "C2": -0.68, "C6": -0.67, "Cl10": -0.76}, "work_function_eV": {"the_layer_alone": 4.01, "with_it": 4.56}, "wavenumbers_cm-1": "42i 79 124 146 172 176 185 204 210 246 266 284 544 560 605 642 660 732 1163 1185 1397 1400 1413 1417 2914 2922 2970 2984 3051 3066", "to_the_nearest_spectators_Å": ["H7–H(l) 2.06", "Cl10–H(l) 2.50", "Al1–H(l) 2.54"], "structure_Å": "Al1 0.00 0.00 2.17; C2 -1.39 -0.70 3.44; H3 -1.78 0.16 4.02; H4 -0.78 -1.29 4.14; H5 -2.26 -1.31 3.16; C6 1.30 0.60 3.57; H7 2.14 1.25 3.30; H8 1.70 -0.29 4.08; H9 0.68 1.13 4.31; Cl10 1.13 -2.80 1.92; Al(s) 0.98 -1.81 -0.21; Ni(s) 0.11 0.44 -0.26; H(l) 3.60 2.05 2.09; H(l) 0.34 -5.16 2.07; H(l) 2.43 -0.73 2.06"}}, "notes": ["Al(CH3)2Cl* is bound differently on the clean face (Al to 1 Al and 1 Ni; Cl to 1 Al), so the two faces' values are of unlike states.", "In RPBE the reactant lies above the free molecule at this structure, so barriers and rates from that state mean little there."], "doubts": ["The barrier to getting through the layer from the gas has no estimate here, and may be what limits this step.", "Some of these results are doubtful; see the notes after them."], "notes_on_the_results": {"doubts": ["In rev-vdW-DF2 2 of 5 starts of Al(CH3)2Cl* didn't stay as they were. The lowest of those bonded to a spectator, or changed or pushed off one, 0.12 eV below the given state, which may be short-lived.", "In rev-vdW-DF2 1 of 5 starts of Al(CH3)2* didn't stay as they were. The lowest of those bonded to a spectator, or changed or pushed off one, 0.12 eV below the given state, which may be short-lived."]}, "run_times": ["a search for a fragment's layers with the learned potential PET-MAD (128 atoms): 3,520 s on 16 vCPUs (AMD EPYC).", "anneals by molecular dynamics, and relaxations with a learned potential, and not DFT (92 atoms): 120 s on one shared H100.", "relaxations with a learned potential, and not DFT (92 atoms): 2 s on one shared H100.", "rev-vdW-DF2 relaxation of a slab in our DFT code, 5 runs (92 atoms): 35 to 126 s each on 16 vCPUs (AMD EPYC, Intel Xeon).", "rev-vdW-DF2 single point on a slab in our DFT code, with a search for lower electronic states, 4 runs (92 to 102 atoms): 59 to 266 s each on 16 vCPUs (AMD EPYC, Intel Xeon).", "a search for a fragment's poses with the learned potential PET-MAD (74 atoms): 633 s on 16 vCPUs (AMD EPYC).", "a search for a step's saddles with the learned potential PET-MAD, 3 runs (74 to 102 atoms): 718 to 2,588 s each on 16 vCPUs (AMD EPYC, Intel Xeon).", "a search for a fragment's poses among spectators with the learned potential PET-MAD (102 atoms): 833 s on 16 vCPUs (AMD EPYC).", "rev-vdW-DF2 search for a saddle and its ends in our DFT code, with the learned potential PET-MAD choosing the steps, 2 runs (102 atoms): 669 to 698 s each on 16 vCPUs (Intel Xeon).", "r²SCAN+rVV10 single point on a slab in our DFT code, with a search for lower electronic states, 2 runs (92 to 102 atoms): 156 to 205 s each on 16 vCPUs (AMD EPYC, Intel Xeon).", "optB88-vdW single point on a slab in our DFT code, with a search for lower electronic states, 2 runs (92 to 102 atoms): 37 to 126 s each on 16 vCPUs (AMD EPYC, Intel Xeon).", "RPBE single point on a slab in our DFT code, with a search for lower electronic states, 2 runs (92 to 102 atoms): 25 to 32 s each on 16 vCPUs (AMD EPYC).", "rev-vdW-DF2 force constants of an adsorbate by finite differences in our DFT code, 2 runs (102 atoms): 303 to 480 s each on 16 vCPUs (AMD EPYC, Intel Xeon)."]}